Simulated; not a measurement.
{"film": "amorphous In–Ga–Zn oxide (In:Ga:Zn = 1:1:2)", "defect": "one added H", "method": "Plane-wave PAW DFT in VASP 6.6.1, with the potentials In_d, Ga_d_GW, Zn, O and H, at 450 eV, in a periodic amorphous cell of about 72 metal atoms, made self-consistent at the one k-point (¼, ¼, ¼). Each run begins with a rough one in PBEsol, which in a charged cell gives a BRMIX warning, as it starts from neutral atoms. Every run is a single point at a structure that r²SCAN relaxed in our DFT code, in a cell that a learned potential had quenched. A defect's structure is a minimum from a search about one site. It needn't be the lowest there, nor its charge the stable one. The cell has one defect for about 100 O, and a uniform background cancels any charge. Its O are matched to the perfect film's by the least movement, which also names any vacant site, and a distance from the defect is from the nearest of that site and its H. r²SCAN and LAK are meta-GGAs, and HSE06 is a screened hybrid. A quadrupole coupling, as NMR sees it, is C_Q = eQV_zz/h, where V_zz is the largest principal value in size of the electric field gradient at the nucleus, with the atoms at rest and no spin. η is that tensor's asymmetry, from 0 to 1, and near 1 the sign of C_Q means little. Q is 2.85783 for ²H, −25.58 for ¹⁷O, 772 for ¹¹⁵In, 107 for ⁷¹Ga and 122 for ⁶⁷Zn, in mb (Pyykkö, Mol. Phys. 116, 1328, 2018), the last good to 8%. The cores are frozen, so their polarisation is left out. The atoms described are any H, any hydroxyl's O, the nearest metal to any H on metal and, where electrons are trapped, the nearby metal or pair of metals whose spheres gain most s electrons in r²SCAN. Beside an H, those must also match the metals that hold the electrons in our DFT code. If that leaves no O or no metal, the most changed one is added, which is that within 4 Å whose 1s level the defect moves most, up or down. In, Ga and Zn count as bonded to O within 2.65, 2.35 and 2.5 Å, and to H within 2.45, 2.2 and 2.25, and H to O within 1.3.", "film's_making": "The film is modelled by 8 cubic, periodic and stoichiometric cells of 162 atoms, with no surface and no hydrogen of their own. A learned potential cooled each from a melt, at 30 K/ps from 1,900 to 700 K, at no pressure. Most compositions were cooled more slowly, but those like this one then tend to crystallise. r²SCAN relaxed the cells to zero pressure, though a cube keeps a shear stress of about 1 GPa, and aged them: it put a vacancy (neutral, and +2) or a proton at each O, or a hydride beside each metal atom, relaxed, undid that and relaxed again, and kept any form that was over 0.04 eV lower with no O–O or metal–metal bond. A wider search can still find lower ones. A sputtered or ALD film isn't made so, and its structure may differ.", "known_errors": "Against PySCF's r²SCAN with all electrons in 11 small molecules, the gradients at In, Ga and Zn were on average 10 to 12% too small with the usual potentials, and 2 to 4% with semicore ones, which free the next s and p shells. With either they were about 4% too small at O, and 3% too large at H. In four cells of amorphous InGaZnO₄, semicore potentials raised In's by 10%, Ga's by 9% and Zn's by 4%. No value here is corrected for that. In five defects' cells with the usual potentials, a cutoff of 600 eV or four k-points moved an element's in r²SCAN by under 1% on average. No larger cell was tried, and no second code has repeated a film.", "lab_check": "Against seven measured couplings of Zn, Ga and O in crystalline oxides and hydroxides, r²SCAN's median miss was 20%, which misses our bar of 15%, LAK's 20% and HSE06's 18%. r²SCAN's were 20 to 26% too small at three Ga, 43% at the one Zn, and up to 17% too large at three O. With semicore potentials, which we tried afterwards, its median miss was 18%. We found none at In or H, or in a film.", "series": "Quadrupole couplings: added H atoms in amorphous In–Ga–Zn oxide (In:Ga:Zn = 1:1:2)", "cell": {"name": "cell 1, site 81", "atoms_with_no_defect": "In18 Ga18 Zn36 O90", "side_Å": 12.81, "film's_density_g/cm³": 5.67}, "charge": "−1", "hydrogen_is": "a hydroxyl", "atoms_within_4_Å_of_the_defect_or_described_below,_by_their_numbers_in_this_cell,_xyz_in_Å": "H 162: 0.00 0.00 0.00; O 117: 0.87 -0.46 -0.12; O 138: -1.38 0.82 -0.21; Zn 54: -1.46 -0.48 -1.71; Zn 61: 2.10 0.89 0.51; Ga 23: 1.20 -1.65 1.45; Ga 34: -2.45 0.54 1.25; O 133: -0.50 -2.23 1.68; O 103: 1.57 0.03 2.41; O 157: 1.14 2.51 0.94; In 0: -0.73 2.90 -0.08; O 98: -1.32 0.47 2.78; O 89: -0.09 0.11 -3.13; O 130: -0.88 -2.39 -1.93; Ga 29: 1.44 1.10 -2.73; In 11: 0.32 1.78 2.75; Zn 53: 0.67 -3.13 -0.97; O 116: 0.57 2.65 -2.00; O 81: 2.24 -2.61 0.12; O 144: -3.18 -1.09 1.41; Zn 39: -1.93 -1.66 2.91; Zn 37: 3.58 0.60 -1.73", "about_this_form": ["Its H is bonded as at charge +1, and metals nearby trap the two further electrons. Except in Ga-rich films with no In, such forms nearly always lie over their site's form at +1 in HSE06, even with the Fermi level at the conduction edge."], "nuclei": [{"nucleus": "²H of atom 162", "is": "a hydroxyl's H", "neighbours_(and_how_many_O_each_metal_has)": "nearest O at 0.991 and 1.62 Å; its O has Zn at 1.93 Å (4 O), Ga at 1.99 Å (5 O)", "C_Q_MHz": {"r²SCAN": 0.207, "LAK": 0.205, "HSE06": 0.208}, "η": {"r²SCAN": 0.05, "LAK": 0.05, "HSE06": 0.05}}, {"nucleus": "¹⁷O of atom 117", "is": "a hydroxyl's O", "neighbours_(and_how_many_O_each_metal_has)": "Zn at 1.93 Å (4 O), Ga at 1.99 Å (5 O); H at 0.991 Å", "from_the_defect_Å": 0.99, "in_the_perfect_film": "Ga at 1.83 Å (4 O), Zn at 1.89 Å (4 O), Zn at 1.95 Å (4 O)", "moved_from_there_Å": 1.75, "in_the_perfect_film_in_r²SCAN": {"C_Q_MHz": -2.43, "η": 0.9}, "C_Q_MHz": {"r²SCAN": -4.37, "LAK": -4.64, "HSE06": -4.46}, "η": {"r²SCAN": 0.59, "LAK": 0.51, "HSE06": 0.59}}, {"nucleus": "⁶⁷Zn of atom 37", "is": "a metal with a share of the trapped electrons", "neighbours": "O at 1.93, 2.05 and 2.25 Å; nearest metal Ga at 2.41 Å", "from_the_defect_Å": 4.02, "in_the_perfect_film": "O at 1.91, 1.95, 1.95 and 2.23 Å; nearest metal Ga at 2.75 Å", "moved_from_there_Å": 0.32, "s_electrons_gained_in_r²SCAN": 0.11, "in_the_perfect_film_in_r²SCAN": {"C_Q_MHz": 31.3, "η": 0.25}, "C_Q_MHz": {"r²SCAN": 29.6, "LAK": 30.5, "HSE06": 30.8}, "η": {"r²SCAN": 0.8, "LAK": 0.82, "HSE06": 0.85}}, {"nucleus": "⁷¹Ga of atom 29", "is": "a metal with a share of the trapped electrons", "neighbours": "O at 1.86, 1.92 and 1.95 Å; nearest metal Zn at 2.41 Å", "from_the_defect_Å": 3.28, "in_the_perfect_film": "O at 1.81, 1.83, 1.85 and 1.87 Å; nearest metal Zn at 2.75 Å", "moved_from_there_Å": 0.26, "s_electrons_gained_in_r²SCAN": 0.09, "in_the_perfect_film_in_r²SCAN": {"C_Q_MHz": -10.3, "η": 0.74}, "C_Q_MHz": {"r²SCAN": -22.2, "LAK": -23.5, "HSE06": -23.3}, "η": {"r²SCAN": 0.41, "LAK": 0.37, "HSE06": 0.38}}], "other_atoms_within_4_Å": {"columns": "the atom (and its neighbours), its distance from the defect in Å, C_Q in MHz in the perfect film in r²SCAN, the same here in r²SCAN, LAK and HSE06, and η here in r²SCAN", "rows": ["O 138 (InGaZn) 1.62 5.43 4.65 4.34 4.85 0.24", "Zn 54 (4 O) 2.30 20.2 18.1 18.4 18.5 0.43", "Zn 61 (4 O) 2.34 -15.3 27.7 28.0 28.1 0.56", "Ga 23 (5 O, was 4 O) 2.50 -22.8 -10.1 -10.2 -10.4 0.74", "Ga 34 (4 O) 2.80 14.0 14.2 14.1 14.7 0.34", "O 133 (InGaZn) 2.84 -3.82 4.70 4.38 4.90 0.57", "O 103 (In2GaZn) 2.88 4.07 3.29 3.10 3.46 0.38", "O 157 (In2Zn2) 2.91 -1.23 -1.01 -0.94 -1.01 0.63", "In 0 (6 O) 2.99 183 -196 -194 -206 0.78", "O 98 (InGaZn2) 3.11 4.41 4.28 4.05 4.43 0.81", "O 89 (InGaZn2) 3.13 -2.18 -2.04 -1.90 -2.11 0.35", "O 130 (InZn3) 3.20 -2.26 -1.67 -1.61 -1.64 0.81", "In 11 (5 O) 3.29 -177 -158 -158 -167 0.31", "Zn 53 (4 O) 3.34 31.5 33.0 33.6 33.2 0.17", "O 116 (In2GaZn) 3.37 2.79 2.33 2.21 2.45 0.46", "O 81 (Ga2Zn2) 3.44 3.37 2.95 2.72 3.12 0.67", "O 144 (Ga2Zn) 3.65 5.45 5.28 4.90 5.48 0.90", "Zn 39 (5 O) 3.87 -18.2 17.0 17.5 17.3 0.91"]}, "run_times": ["r²SCAN ground state, with core levels and field gradients, in VASP, 2 runs (162 to 163 atoms): 422 to 581 s each on 16 vCPUs (AMD EPYC).", "LAK ground state, with core levels and field gradients, in VASP (163 atoms): 698 s on 16 vCPUs (Intel Xeon).", "HSE06 ground state, with core levels and field gradients, in VASP (163 atoms): 3,605 s on 16 vCPUs (AMD EPYC)."]}